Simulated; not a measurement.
{"formula": "MoO(PO4)", "space_group": "Cc", "property": "electric field gradients and quadrupole couplings", "method": {"name": "r²SCAN+U (U = 2.7 eV on Mo)", "program": "dft", "known_error": "In our tests on 74 crystals, none a known magnet or with a U, 83 quadrupole couplings lay typically 10% from the measured ones, but small ones can be far off, and in four salts with nearly degenerate d orbitals Fe's Mössbauer splittings were mostly 1.6 to 3 times too large."}, "notes": ["The gradients are for atoms at rest. Vzz is the tensor's principal value of largest size. A coupling is the size of eQVzz/h, for the isotope's tabulated quadrupole moment Q (Stone, IAEA, INDC(NDS)-0833, 2021). A site's number counts its element's sites in the structure's order.", "The gradients are those of the magnetic state, whose order, uneven filling of the orbitals or slight distortion can give a site a gradient or an asymmetry that the structure's symmetry forbids. Where it makes a site's atoms differ, the largest is given. An NQR line leaves out the hyperfine field of that order, which would split it.", "The remaining notes are on the crystal's structure and ground state.", "The gap in r²SCAN+U may be too narrow, but a U on Mo or W can also open a gap in a crystal that is really a metal.", "r²SCAN+U can choose the wrong magnetic order, or give one to a crystal that really has none.", "A U can give moments to a compound with one d electron that really has none, as it does the metal SrVO₃, and VO₂, whose ions really pair."], "caution": "The crystal's structure or ground state is in some doubt; see the notes after the results.", "values": {"sites": {"Mo": {"Vzz_1e21_V_per_m2": 17.4, "asymmetry": 0.16, "isotope": "95Mo", "quadrupole_coupling_size_MHz": 9.26, "highest_NQR_line_MHz": 2.76}, "P": {"Vzz_1e21_V_per_m2": 1.38, "asymmetry": 0.75}, "O1": {"Vzz_1e21_V_per_m2": 10.7, "asymmetry": 0.38, "Vzz_axis": "towards a neighbouring P", "isotope": "17O", "quadrupole_coupling_size_MHz": 6.62, "highest_NQR_line_MHz": 1.93}, "O2": {"Vzz_1e21_V_per_m2": 10.5, "asymmetry": 0.02, "Vzz_axis": "at 12° to its shortest bond (to P)", "isotope": "17O", "quadrupole_coupling_size_MHz": 6.5, "highest_NQR_line_MHz": 1.95}, "O3": {"Vzz_1e21_V_per_m2": 1.0, "asymmetry": 0.31, "Vzz_axis": "at 76° to its shortest bond (to Mo)", "isotope": "17O", "quadrupole_coupling_size_MHz": 0.616, "highest_NQR_line_MHz": 0.181}, "O4": {"Vzz_1e21_V_per_m2": 10.4, "asymmetry": 0.13, "Vzz_axis": "at 14° to its shortest bond (to P)", "isotope": "17O", "quadrupole_coupling_size_MHz": 6.41, "highest_NQR_line_MHz": 1.92}, "O5": {"Vzz_1e21_V_per_m2": 10.7, "asymmetry": 0.39, "Vzz_axis": "towards a neighbouring P", "isotope": "17O", "quadrupole_coupling_size_MHz": 6.6, "highest_NQR_line_MHz": 1.93}}}, "structure": {"cell": {"a": 7.456, "b": 7.125, "c": 7.38, "beta": 117.78}, "sites": [["Mo", "4a", 0, 0.2311, 0], ["P", "4a", 0.2071, 0.3667, 0.7092], ["O", "4a", 0.0513, 0.4933, 0.5417], ["O", "4a", 0.1019, 0.2342, 0.7935], ["O", "4a", 0.2131, 0.1681, 0.212], ["O", "4a", 0.3104, 0.2391, 0.6181], ["O", "4a", 0.3667, 0.4866, 0.8818]], "relaxed_in": "r²SCAN+U (U = 2.7 eV on Mo)", "starting_structure": "a calculated one from the Materials Project"}, "ground_state": {"method": "r²SCAN+U", "program": "dft", "energy_above_hull_meV_per_atom": 6, "magnetic_order": "antiferromagnetic"}, "notes_on_the_results": {"notes": ["By Löwdin's projections, O1's p orbital along the axis of Vzz holds 1.52 electrons, and the two across it 1.78 each on average; O2's p orbital along the axis of Vzz holds 1.52 electrons, and the two across it 1.77 each on average; O5's p orbital along the axis of Vzz holds 1.53 electrons, and the two across it 1.78 each on average. These counts move charge from anions to cations, so they compare only between sites with like neighbours, and to about 0.03 electron. In our tests such counts followed large changes of a gradient, but not always those of about 10%.", "The remaining notes are on the crystal's structure and ground state.", "The crystal lies 6 meV per atom above another structure of this formula, one from the Materials Project in space group P4/n.", "The electrons with a U may settle in several states, and this is the lowest that a search found in this cell."]}, "run_times": {"this_property": ["r²SCAN+U single point with electric field gradients (28 atoms, 120 k-points, spin-polarised): 31 s on 16 vCPUs (AMD EPYC).", "r²SCAN+U single point (28 atoms, 120 k-points, spin-polarised): 45 s on 16 vCPUs (AMD EPYC).", "Together these used 20 vCPU-minutes."]}}